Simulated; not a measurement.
{"formula": "PtIn8O8", "space_group": "Fm-3m", "property": "large polarons", "method": {"name": "r²SCAN, by Fröhlich's model and Feynman's solution of it, from the band masses, the Born charges and the vibrations at Γ", "program": "dft", "known_error": "In our tests on six simple semiconductors and halides, the electrons' coupling lay within 20% of the value that follows from measurements in five (listed by Devreese, arXiv:cond-mat/0004497) and was half of it in CuCl (whose measured phonon we took from memory), and holes, edges of d or f bands and compounds of Pb, Bi or Po weren't tested."}, "notes": ["Spin–orbit coupling is left out. Where an edge is made of the levels of Pt or In, other than s levels, it can change that carrier's mass severalfold, and the other values change with the mass.", "Masses are in electron masses, at the polar phonons' energy from each band edge, and α is the Fröhlich coupling. The model leaves out short-range forces, which can trap a carrier whatever its α.", "Here k is in the reciprocal vectors of the cell that is given.", "The remaining notes are on the crystal's structure and ground state.", "The gap of an oxide of Zn, Cd, In or tetravalent Sn in r²SCAN is often half the real one."], "caution": "Some of these results are doubtful; see the notes after them.", "structure": {"cell": {"a": 10.257}, "sites": [["Pt", "4a", 0, 0, 0], ["In", "8c", 0.25, 0.25, 0.25], ["In", "24e", 0.2559, 0, 0], ["O", "32f", 0.3662, 0.3662, 0.3662]], "relaxed_in": "r²SCAN", "starting_structure": "a guess, made by putting other elements into another crystal's structure, and relaxing or resizing it with learned potentials"}, "values": {"electron_frohlich_coupling": 0.424, "electron_polaron_binding_meV": 24, "electron_polaron_mass_m_e": 0.14, "hole_frohlich_coupling": 2.95, "hole_polaron_binding_meV": 175, "hole_polaron_mass_m_e": 12, "mean_longitudinal_polar_phonon_meV": 57}, "ground_state": {"method": "r²SCAN", "program": "dft", "energy_above_hull_meV_per_atom": 0, "magnetic_order": "none"}, "notes_on_the_results": {"notes": ["ε∞ is 6.94 and ε₀ is 14.4, and 1/ε∞ − 1/ε₀, as a mean over directions, is 0.0747. The longitudinal polar modes that screen most lie between 59 and 71 meV.", "Electrons, at Γ: the conductivity mass is 0.13, and α uses ⟨√m⟩² = 0.13. Summed over the polar modes, α is 0.42, and with a mean phonon of 57 meV the length √(ħ/2mω) is 22.4 Å. The polaron is bound by 24.4 meV, and its mass is 0.14.", "Holes, at a point near k = (0.26, 0, 0): the conductivity mass is 6.4, and α uses ⟨√m⟩² = 6.4, over 2 bands. Summed over the polar modes, α is 2.95, and with a mean phonon of 57 meV the length √(ħ/2mω) is 3.2 Å. The polaron is bound by 175 meV, and its mass is 12. The bands' mixing, which is left out, would make the polaron heavier. By direction and band, the masses run from about 3.2 to 11 or more, so one mass stands for them only roughly. So heavy a carrier, with so short a length, may really be a small polaron, which this model doesn't describe.", "With so narrow a calculated gap, ε∞ and a light band's mass can be far off, and the polarons' values with them."]}, "run_times": {"this_property": ["r²SCAN DFPT Γ-point phonons, permittivity and Born charges with their ground state (17 atoms, 5×5×5 k-mesh, 7×7×7 k-mesh for the density and further k-points of its own for the field's response): 98 s on 16 vCPUs (AMD EPYC).", "r²SCAN single point with band energies, 2 runs (17 atoms, 4×4×4 k-mesh): 4 s (bands at 49 k-points) and 9 s (bands at 50 k-points) on 16 vCPUs (AMD EPYC).", "r²SCAN single point with band energies (17 atoms, 4×4×4 k-mesh, bands at 1 k-point): 8 s on 4 vCPUs (AMD EPYC).", "Together these used 30 vCPU-minutes."]}}